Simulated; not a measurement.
{"material": "NbPt₂ on GaN(000-1)", "family": "contacts to nitride semiconductors", "design": {"semiconductor": "GaN", "face": "(000-1)", "contact": "NbPt2"}, "name": "NbPt₂ on GaN(000-1)", "semiconductor": "GaN", "semiconductor_face": "(000-1)", "contact": "NbPt2", "contact_structure": "relaxed from COD 1523673", "contact_space_group": "Immm", "spin": "none, so any magnetic order is left out", "terminating_element": null, "segregated_element": null, "method": "Periodic cells of alternating semiconductor and contact, each with two interfaces and its own orientation of the contact, which takes the strain. The learned potential PET-MAD chose each cell's endings and arrangement. Our DFT code then relaxed all but the semiconductor's middle in r²SCAN (PAW, 480 eV). A barrier joins r²SCAN's Fermi level to the bulk's HSE06 band edges through the electrostatic potential in that middle, with spin–orbit coupling in the valence edge. It is the named face's, and the interface energy is the mean of that face's and the opposite one's. The interface energy is against the bulk semiconductor and the strained contact, whose strain energy is the learned potential's, at the chemical potentials given, which are in the middle of any range that is left free, and against the pure element for any added atoms. That with no reservoir has each cell at the potentials that favour it least, of those that the two crystals allow. A relaxation has settled once its forces are under 0.12 eV/Å and the next step promises under 0.03 eV, or once they are under 0.35 eV/Å and two steps have gained under 0.03 eV.", "check_against_measurements": {"summary": "This method failed its comparison with measurements on such contacts. Against published electron barriers of 13 contacts on GaN and AlN, it was 1.16 eV off (root mean square), though studies of n-type and p-type layers differ by more than that among themselves. Within one study, the difference between two contacts was 1.00 eV off, which is worse than the 0.42 eV of predicting none. AlGaN₂, BN, most compounds and interface energies are unchecked. That comparison came before the search was made to favour stoichiometric faces, and a rerun of most of its cases was still worse than predicting none. The calculated gaps of GaN and AlN are 3.15 and 5.61 eV, against a measured 3.43 (Liu et al., MRS Proceedings) and 6.02 (Physical Review B 82, 075208, 2010). So these values are this method's, and aren't known to be a real contact's.", "properties": {}}, "notes": ["on this polar face the barrier is rough, as the potential's slope in the semiconductor's middle is followed in a straight line to the face", "every interface is clean and at 0 K; the search lets the outer 3 to 4 Å of each crystal mix, which for a reactive metal can take up most or all of the contact, as that may be only 11 Å thick", "the search is short and can miss the lowest arrangement, and the barriers have no image lowering or band bending", "the k-mesh is shifted to leave out the zone's centre, so states at a band's very edge aren't sampled; a negative barrier means that the Fermi level lies in the band, and its size is rough", "VASP supplied the band edges' small steps from the k-mesh to the true extrema, and the spin–orbit shift", "in choosing the cells, any more or less N than a stoichiometric face has was priced at whichever end of the semiconductor's range of chemical potentials favours it least", "the search could add or remove outer atoms, so the element that meets the contact needn't be the one that usually ends this face"], "electron_barrier_eV": 1.01, "hole_barrier_eV": 2.14, "hse06_band_gap_eV": 3.15, "interface_energy_J_per_m2": 1.86, "interface_energy_with_no_reservoir_J_per_m2": 2.07, "values_are": "means over the cells", "cells_without_a_result": 0, "barrier_standard_error_eV": 0.36, "barrier_standard_error_is": "from these cells' scatter", "chemical_potentials_against_the_elements_eV": {"Ga": -0.65, "N": -0.65, "Nb": -1.16, "Pt": -0.58}, "cells": [{"contact_face": "(110)", "contact_strains_percent": [0.2, -1.0], "area_angstrom2": 61.6, "formula": "Ga64N64Nb18Pt34", "electron_barrier_eV": 1.33, "hole_barrier_eV": 1.83, "interface_energy_J_per_m2": 1.77, "rough_electron_barrier_at_the_opposite_face_eV": 0.78, "k_mesh": [4, 4, 1], "largest_force_eV_per_angstrom": 0.105, "relaxation_settled": true, "thickest_mixed_layer_angstrom": 0.6, "contact_atoms": 52, "contact_atoms_over_3.6_angstrom_from_the_semiconductors": 28, "structure_from_the_learned_potential": {"lattice_angstrom": [[6.377, 5.523, 0.0], [-7.971, 2.761, 0.0], [2.125, 0.102, 37.712]], "species": ["Nb", "Nb", "Pt", "Pt", "Pt", "Nb", "Pt", "Pt", "Pt", "Nb", "Nb", "Pt", "Pt", "Pt", "Pt", "Pt", "Pt", "Nb", "N", "Ga", "Ga", "Ga", "Ga", "Ga", "Ga", "N", "N", "N", "N", "N", "N", "Ga", "Ga", "Ga", "Ga", "Ga", "Ga", "Ga", "N", "Ga", "N", "N", "N", "N", "N", "N", "Ga", "Ga", "Ga", "Ga", "Ga", "Ga", "Ga", "N", "N", "N", "N", "N", "N", "N", "Ga", "Ga", "Ga", "Ga", "Ga", "Ga", "Ga", "N", "N", "N", "N", "N", "N", "N", "Ga", "Ga", "Ga", "Ga", "Ga", "Ga", "Ga", "N", "N", "N", "N", "N", "N", "N", "Ga", "Ga", "Ga", "Ga", "Ga", "Ga", "Ga", "N", "N", "N", "N", "N", "N", "N", "Ga", "Ga", "Ga", "Ga", "Ga", "Ga", "Ga", "N", "N", "N", "N", "N", "N", "N", "Ga", "Ga", "Ga", "Ga", "Ga", "Ga", "Ga", "N", "N", "N", "N", "N", "N", "N", "Ga", "Ga", "Ga", "Ga", "Ga", "Ga", "Ga", "N", "N", "N", "N", "N", "N", "N", "Pt", "Nb", "Nb", "Pt", "Pt", "Nb", "Pt", "Ga", "N", "Pt", "Pt", "Pt", "Pt", "Nb", "Pt", "Pt", "Nb", "Nb", "Nb", "Nb", "Nb", "Pt", "Pt", "Pt", "Pt", "Pt", "Pt", "Nb", "Nb", "Nb", "Pt", "Pt", "Pt", "Pt", "Pt", "Pt"], "cartesian_positions_angstrom": [[2.824, 3.142, -15.618], [-0.377, 6.82, -15.607], [0.184, 4.058, -15.578], [2.257, 5.909, -15.573], [4.931, 5.038, -15.597], [-1.98, 2.255, -15.548], [0.667, 1.307, -15.58], [-2.489, 4.962, -15.528], [-4.606, 3.18, -15.495], [1.675, 4.484, -13.374], [-1.49, 8.098, -13.377], [-3.555, 6.31, -13.292], [-0.498, 2.565, -13.23], [-0.912, 5.345, -13.214], [1.129, 7.235, -13.214], [3.762, 6.246, -13.19], [-5.761, 4.541, -13.212], [-3.154, 3.599, -12.951], [-3.175, 3.646, -10.911], [-1.418, 2.662, -10.886], [-3.184, 5.681, -10.906], [-4.951, 2.663, -10.894], [-0.028, 5.525, -10.827], [1.636, 2.712, -10.826], [3.202, 5.569, -10.797], [0.044, 3.674, -10.096], [3.186, 3.696, -10.09], [1.574, 6.425, -10.071], [-6.368, 3.675, -10.034], [-1.603, 6.423, -10.034], [-1.605, 0.94, -10.005], [6.349, 5.527, -10.644], [0.023, 3.688, -8.149], [3.172, 3.689, -8.147], [1.59, 6.421, -8.134], [-1.584, 6.434, -8.102], [-6.379, 3.689, -8.098], [-1.604, 0.913, -8.08], [0.001, -0.005, -7.463], [-3.187, 3.677, -7.815], [-1.577, 2.768, -7.477], [-4.785, 2.746, -7.479], [-3.2, 5.528, -7.482], [1.596, 2.762, -7.474], [0.002, 5.514, -7.472], [3.181, 5.515, -7.468], [-4.8, 2.747, -5.48], [-3.192, 5.545, -5.483], [-1.571, 2.754, -5.479], [0.0, 5.516, -5.518], [0.002, -0.002, -5.507], [1.599, 2.764, -5.519], [3.183, 5.522, -5.515], [-6.379, 3.685, -4.881], [3.185, 3.685, -4.877], [-3.188, 3.681, -4.902], [-1.59, 6.441, -4.881], [-1.596, 0.915, -4.882], [0.008, 3.68, -4.877], [1.589, 6.436, -4.878], [-6.377, 3.682, -2.917], [3.188, 3.682, -2.917], [-3.188, 3.682, -2.917], [-1.594, 6.443, -2.917], [-1.594, 0.92, -2.917], [0.0, 3.682, -2.917], [1.594, 6.443, -2.917], [-4.783, 2.761, -2.277], [-3.188, 5.522, -2.277], [-1.594, 2.761, -2.277], [0.0, 5.522, -2.277], [0.0, 0.0, -2.277], [1.594, 2.761, -2.277], [3.188, 5.522, -2.277], [-4.783, 2.761, -0.32], [-3.188, 5.522, -0.32], [-1.594, 2.761, -0.32], [0.0, 5.522, -0.32], [0.0, 0.0, -0.32], [1.594, 2.761, -0.32], [3.188, 5.522, -0.32], [-6.377, 3.682, 0.32], [3.188, 3.682, 0.32], [-3.188, 3.682, 0.32], [-1.594, 6.443, 0.32], [-1.594, 0.92, 0.32], [0.0, 3.682, 0.32], [1.594, 6.443, 0.32], [-6.377, 3.682, 2.277], [3.188, 3.682, 2.277], [-3.188, 3.682, 2.277], [-1.594, 6.443, 2.277], [-1.594, 0.92, 2.277], [0.0, 3.682, 2.277], [1.594, 6.443, 2.277], [-4.783, 2.761, 2.917], [-3.188, 5.522, 2.917], [-1.594, 2.761, 2.917], [0.0, 5.522, 2.917], [0.0, 0.0, 2.917], [1.594, 2.761, 2.917], [3.188, 5.522, 2.917], [-4.782, 2.767, 4.862], [-3.191, 5.528, 4.864], [-1.593, 2.765, 4.867], [-0.0, 5.523, 4.863], [0.006, 0.003, 4.867], [1.596, 2.762, 4.861], [3.188, 5.524, 4.865], [-6.371, 3.689, 5.521], [3.182, 3.682, 5.518], [-3.192, 3.687, 5.509], [-1.595, 6.442, 5.506], [-1.593, 0.921, 5.501], [0.006, 3.681, 5.514], [1.591, 6.449, 5.504], [1.586, 6.453, 7.444], [-1.584, 0.917, 7.441], [0.011, 3.683, 7.458], [-3.201, 3.696, 7.453], [3.178, 3.681, 7.465], [-1.597, 6.44, 7.451], [-6.363, 3.69, 7.471], [-1.601, 2.77, 8.062], [3.181, 5.53, 8.072], [-7.952, 2.762, 8.074], [0.002, 5.519, 8.095], [-4.778, 2.756, 8.132], [-3.201, 5.536, 8.11], [1.591, 2.764, 8.169], [-1.636, 2.755, 9.983], [3.175, 5.57, 9.999], [-7.931, 2.741, 10.02], [-0.0, 5.543, 10.045], [-4.74, 2.741, 10.093], [-3.181, 5.535, 10.072], [1.578, 2.765, 10.131], [-1.558, 0.917, 10.525], [-1.586, 6.442, 10.639], [-3.179, 3.713, 10.679], [1.591, 6.41, 10.719], [-0.06, 3.683, 10.722], [-6.331, 3.666, 10.759], [3.165, 3.74, 10.751], [-1.228, 0.656, 12.605], [-0.703, 3.75, 12.667], [3.525, 4.214, 12.698], [-1.494, 6.509, 12.816], [1.271, 5.807, 12.855], [-6.279, 3.422, 12.818], [-3.479, 4.39, 12.889], [-3.209, 1.934, 13.101], [0.479, 2.175, 13.104], [-0.233, 4.974, 15.026], [2.423, 4.088, 15.104], [-5.04, 4.076, 15.142], [-0.826, 7.764, 15.154], [-2.867, 5.836, 15.144], [-2.319, 3.167, 15.222], [4.472, 5.931, 15.24], [0.296, 2.147, 15.182], [1.837, 6.798, 15.352], [-0.879, 3.545, 17.551], [-5.671, 2.625, 17.549], [3.897, 4.429, 17.503], [-3.001, 1.658, 17.547], [-1.417, 6.26, 17.491], [1.762, 2.608, 17.459], [1.25, 5.368, 17.526], [-3.515, 4.461, 17.506], [-0.324, 0.772, 17.506], [-1.954, 4.766, 19.858], [1.252, 1.085, 19.78], [2.824, 5.692, 19.843], [-4.079, 2.915, 19.837], [5.466, 4.753, 19.801], [0.694, 3.828, 19.844], [0.177, 6.618, 19.841], [3.376, 2.935, 19.798], [-1.392, 2.023, 19.858]]}, "structure_relaxed_in_r2scan": {"lattice_angstrom": [[6.377, 5.523, 0.0], [-7.971, 2.761, 0.0], [2.283, 0.037, 37.665]], "species": ["Nb", "Nb", "Pt", "Pt", "Pt", "Nb", "Pt", "Pt", "Pt", "Nb", "Nb", "Pt", "Pt", "Pt", "Pt", "Pt", "Pt", "Nb", "N", "Ga", "Ga", "Ga", "Ga", "Ga", "Ga", "N", "N", "N", "N", "N", "N", "Ga", "Ga", "Ga", "Ga", "Ga", "Ga", "Ga", "N", "Ga", "N", "N", "N", "N", "N", "N", "Ga", "Ga", "Ga", "Ga", "Ga", "Ga", "Ga", "N", "N", "N", "N", "N", "N", "N", "Ga", "Ga", "Ga", "Ga", "Ga", "Ga", "Ga", "N", "N", "N", "N", "N", "N", "N", "Ga", "Ga", "Ga", "Ga", "Ga", "Ga", "Ga", "N", "N", "N", "N", "N", "N", "N", "Ga", "Ga", "Ga", "Ga", "Ga", "Ga", "Ga", "N", "N", "N", "N", "N", "N", "N", "Ga", "Ga", "Ga", "Ga", "Ga", "Ga", "Ga", "N", "N", "N", "N", "N", "N", "N", "Ga", "Ga", "Ga", "Ga", "Ga", "Ga", "Ga", "N", "N", "N", "N", "N", "N", "N", "Ga", "Ga", "Ga", "Ga", "Ga", "Ga", "Ga", "N", "N", "N", "N", "N", "N", "N", "Pt", "Nb", "Nb", "Pt", "Pt", "Nb", "Pt", "Ga", "N", "Pt", "Pt", "Pt", "Pt", "Nb", "Pt", "Pt", "Nb", "Nb", "Nb", "Nb", "Nb", "Pt", "Pt", "Pt", "Pt", "Pt", "Pt", "Nb", "Nb", "Nb", "Pt", "Pt", "Pt", "Pt", "Pt", "Pt"], "cartesian_positions_angstrom": [[2.792, 3.139, -15.612], [-0.399, 6.841, -15.577], [0.14, 4.098, -15.584], [2.222, 5.921, -15.568], [4.906, 5.048, -15.617], [-2.02, 2.27, -15.545], [0.634, 1.325, -15.565], [-2.529, 4.968, -15.52], [-4.633, 3.199, -15.518], [1.672, 4.474, -13.387], [-1.523, 8.122, -13.339], [-3.534, 6.299, -13.302], [-0.521, 2.592, -13.273], [-0.894, 5.347, -13.212], [1.142, 7.255, -13.231], [3.749, 6.211, -13.26], [-5.784, 4.551, -13.201], [-3.151, 3.612, -12.951], [-3.172, 3.642, -10.885], [-1.406, 2.644, -10.914], [-3.179, 5.695, -10.912], [-4.966, 2.674, -10.906], [-0.041, 5.523, -10.829], [1.651, 2.703, -10.834], [3.218, 5.578, -10.831], [0.048, 3.67, -10.099], [3.19, 3.706, -10.088], [1.578, 6.423, -10.084], [-6.354, 3.682, -10.002], [-1.604, 6.415, -10.016], [-1.597, 0.937, -10.01], [6.374, 5.527, -10.674], [0.026, 3.689, -8.167], [3.172, 3.692, -8.161], [1.594, 6.421, -8.158], [-1.583, 6.437, -8.109], [-6.376, 3.692, -8.097], [-1.599, 0.912, -8.105], [0.002, -0.003, -7.446], [-3.185, 3.679, -7.879], [-1.577, 2.771, -7.474], [-4.776, 2.745, -7.468], [-3.202, 5.525, -7.473], [1.598, 2.767, -7.457], [0.007, 5.515, -7.462], [3.185, 5.519, -7.46], [-4.792, 2.747, -5.492], [-3.193, 5.538, -5.495], [-1.574, 2.758, -5.495], [0.003, 5.516, -5.523], [0.001, -0.002, -5.51], [1.599, 2.766, -5.52], [3.184, 5.522, -5.522], [-6.374, 3.683, -4.87], [3.188, 3.686, -4.866], [-3.186, 3.681, -4.883], [-1.592, 6.44, -4.871], [-1.595, 0.92, -4.871], [0.007, 3.681, -4.866], [1.592, 6.438, -4.867], [-6.377, 3.682, -2.917], [3.188, 3.682, -2.917], [-3.188, 3.682, -2.917], [-1.594, 6.443, -2.917], [-1.594, 0.92, -2.917], [0.0, 3.682, -2.917], [1.594, 6.443, -2.917], [-4.783, 2.761, -2.277], [-3.188, 5.522, -2.277], [-1.594, 2.761, -2.277], [0.0, 5.522, -2.277], [0.0, 0.0, -2.277], [1.594, 2.761, -2.277], [3.188, 5.522, -2.277], [-4.783, 2.761, -0.32], [-3.188, 5.522, -0.32], [-1.594, 2.761, -0.32], [0.0, 5.522, -0.32], [0.0, 0.0, -0.32], [1.594, 2.761, -0.32], [3.188, 5.522, -0.32], [-6.377, 3.682, 0.32], [3.188, 3.682, 0.32], [-3.188, 3.682, 0.32], [-1.594, 6.443, 0.32], [-1.594, 0.92, 0.32], [0.0, 3.682, 0.32], [1.594, 6.443, 0.32], [-6.377, 3.682, 2.277], [3.188, 3.682, 2.277], [-3.188, 3.682, 2.277], [-1.594, 6.443, 2.277], [-1.594, 0.92, 2.277], [0.0, 3.682, 2.277], [1.594, 6.443, 2.277], [-4.783, 2.761, 2.917], [-3.188, 5.522, 2.917], [-1.594, 2.761, 2.917], [0.0, 5.522, 2.917], [0.0, 0.0, 2.917], [1.594, 2.761, 2.917], [3.188, 5.522, 2.917], [-4.79, 2.764, 4.872], [-3.2, 5.524, 4.874], [-1.602, 2.763, 4.878], [-0.008, 5.52, 4.874], [-0.003, 0.002, 4.878], [1.587, 2.761, 4.871], [3.18, 5.523, 4.877], [-6.378, 3.688, 5.512], [3.175, 3.68, 5.509], [-3.2, 3.685, 5.507], [-1.604, 6.441, 5.497], [-1.601, 0.921, 5.5], [-0.003, 3.678, 5.508], [1.584, 6.448, 5.497], [1.571, 6.447, 7.453], [-1.601, 0.92, 7.46], [-0.007, 3.678, 7.469], [-3.215, 3.692, 7.468], [3.162, 3.678, 7.47], [-1.611, 6.439, 7.455], [-6.375, 3.688, 7.476], [-1.617, 2.772, 8.07], [3.166, 5.523, 8.062], [-7.966, 2.761, 8.059], [-0.017, 5.517, 8.076], [-4.793, 2.752, 8.121], [-3.214, 5.536, 8.099], [1.577, 2.76, 8.157], [-1.658, 2.773, 10.017], [3.154, 5.563, 10.009], [-7.953, 2.743, 10.02], [-0.022, 5.537, 10.044], [-4.778, 2.732, 10.106], [-3.194, 5.537, 10.074], [1.555, 2.765, 10.144], [-1.58, 0.923, 10.5], [-1.602, 6.449, 10.637], [-3.224, 3.718, 10.679], [1.565, 6.392, 10.696], [-0.076, 3.692, 10.715], [-6.365, 3.66, 10.758], [3.158, 3.733, 10.755], [-1.293, 0.608, 12.571], [-0.624, 3.818, 12.728], [3.535, 4.143, 12.72], [-1.491, 6.553, 12.84], [1.281, 5.748, 12.866], [-6.345, 3.417, 12.854], [-3.477, 4.355, 12.871], [-3.223, 1.919, 13.122], [0.434, 2.18, 13.071], [-0.207, 5.004, 15.097], [2.434, 4.1, 15.07], [-5.048, 4.1, 15.139], [-0.82, 7.782, 15.179], [-2.83, 5.861, 15.164], [-2.302, 3.182, 15.189], [4.493, 5.953, 15.215], [0.316, 2.178, 15.173], [1.851, 6.818, 15.354], [-0.825, 3.558, 17.526], [-5.618, 2.63, 17.53], [3.957, 4.446, 17.482], [-2.964, 1.683, 17.533], [-1.365, 6.275, 17.508], [1.81, 2.614, 17.463], [1.314, 5.368, 17.518], [-3.475, 4.474, 17.47], [-0.278, 0.798, 17.482], [-1.859, 4.739, 19.822], [1.324, 1.069, 19.732], [2.921, 5.669, 19.796], [-4.002, 2.899, 19.821], [5.553, 4.73, 19.772], [0.782, 3.808, 19.829], [0.269, 6.596, 19.822], [3.462, 2.903, 19.761], [-1.314, 1.994, 19.815]]}}, {"contact_face": "(001)", "contact_strains_percent": [0.4, -1.7], "area_angstrom2": 44.0, "formula": "Ga45N45Nb16Pt28", "electron_barrier_eV": 0.29, "hole_barrier_eV": 2.86, "interface_energy_J_per_m2": 1.8, "rough_electron_barrier_at_the_opposite_face_eV": 1.76, "k_mesh": [6, 4, 1], "largest_force_eV_per_angstrom": 0.113, "relaxation_settled": true, "thickest_mixed_layer_angstrom": 0.0, "contact_atoms": 44, "contact_atoms_over_3.6_angstrom_from_the_semiconductors": 32, "structure_from_the_learned_potential": {"lattice_angstrom": [[4.783, 2.761, 0.0], [-6.377, 5.523, 0.0], [0.367, 0.262, 39.763]], "species": ["Pt", "Pt", "Pt", "Pt", "Nb", "Nb", "Nb", "Nb", "Pt", "Pt", "Pt", "Pt", "Ga", "Ga", "Ga", "Ga", "Ga", "N", "N", "N", "N", "N", "Ga", "Ga", "Ga", "Ga", "Ga", "N", "N", "N", "N", "N", "Ga", "Ga", "Ga", "Ga", "Ga", "N", "N", "N", "N", "N", "Ga", "Ga", "Ga", "Ga", "Ga", "N", "N", "N", "N", "N", "Ga", "Ga", "Ga", "Ga", "Ga", "N", "N", "N", "N", "N", "Ga", "Ga", "Ga", "Ga", "Ga", "N", "N", "N", "N", "N", "Ga", "Ga", "Ga", "Ga", "Ga", "N", "N", "N", "N", "N", "Ga", "Ga", "Ga", "Ga", "Ga", "N", "N", "N", "N", "N", "Ga", "Ga", "Ga", "Ga", "Ga", "N", "N", "N", "N", "N", "Nb", "Nb", "Nb", "Nb", "Pt", "Pt", "Pt", "Pt", "Pt", "Pt", "Pt", "Pt", "Nb", "Nb", "Nb", "Nb", "Pt", "Pt", "Pt", "Pt", "Pt", "Pt", "Pt", "Pt", "Nb", "Nb", "Nb", "Nb", "Pt", "Pt", "Pt", "Pt"], "cartesian_positions_angstrom": [[-3.684, 3.339, -15.725], [0.698, 1.261, -15.72], [3.084, 2.648, -15.719], [-1.299, 4.714, -15.704], [-1.095, 7.117, -14.336], [0.882, 3.692, -14.331], [-3.498, 5.756, -14.305], [-1.495, 2.286, -14.305], [-3.742, 3.297, -12.933], [0.647, 1.268, -12.92], [3.064, 2.597, -12.916], [-1.374, 4.674, -12.869], [-3.158, 5.482, -10.788], [-1.616, 2.803, -10.782], [1.608, 2.715, -10.731], [-0.028, 0.026, -10.721], [-0.004, 5.513, -10.669], [0.014, 3.65, -10.074], [-1.608, 6.46, -10.073], [3.165, 3.726, -10.061], [-4.751, 6.395, -10.058], [-3.185, 3.684, -10.006], [0.001, 3.667, -8.101], [3.181, 3.694, -8.098], [-1.603, 6.444, -8.101], [-4.771, 6.426, -8.096], [-3.184, 3.682, -8.068], [-0.004, 0.001, -7.475], [1.596, 2.752, -7.473], [-0.006, 5.514, -7.47], [-1.591, 2.76, -7.45], [-3.184, 5.521, -7.449], [-3.187, 5.524, -5.498], [-1.591, 2.76, -5.499], [-0.002, 5.52, -5.51], [-0.001, 0.0, -5.513], [1.595, 2.758, -5.512], [-4.786, 6.442, -4.872], [-3.19, 3.679, -4.873], [-1.593, 6.445, -4.872], [3.187, 3.678, -4.873], [0.004, 3.681, -4.872], [-4.783, 6.443, -2.917], [-3.188, 3.682, -2.917], [-1.594, 6.443, -2.917], [3.188, 3.682, -2.917], [0.0, 3.682, -2.917], [-3.188, 5.522, -2.277], [-1.594, 2.761, -2.277], [0.0, 5.522, -2.277], [0.0, 0.0, -2.277], [1.594, 2.761, -2.277], [-3.188, 5.522, -0.32], [-1.594, 2.761, -0.32], [0.0, 5.522, -0.32], [0.0, 0.0, -0.32], [1.594, 2.761, -0.32], [-4.783, 6.443, 0.32], [-3.188, 3.682, 0.32], [-1.594, 6.443, 0.32], [3.188, 3.682, 0.32], [0.0, 3.682, 0.32], [-4.783, 6.443, 2.277], [-3.188, 3.682, 2.277], [-1.594, 6.443, 2.277], [3.188, 3.682, 2.277], [0.0, 3.682, 2.277], [-3.188, 5.522, 2.917], [-1.594, 2.761, 2.917], [0.0, 5.522, 2.917], [0.0, 0.0, 2.917], [1.594, 2.761, 2.917], [-3.191, 5.528, 4.857], [-1.593, 2.76, 4.857], [0.003, 5.527, 4.862], [0.0, 0.007, 4.862], [1.598, 2.762, 4.862], [-4.784, 6.446, 5.527], [-3.18, 3.689, 5.507], [-1.598, 6.447, 5.502], [3.188, 3.683, 5.527], [-0.001, 3.68, 5.503], [-1.609, 6.448, 7.433], [-0.007, 3.673, 7.433], [-3.164, 3.7, 7.443], [3.187, 3.683, 7.472], [1.592, 0.925, 7.472], [0.01, 5.533, 8.023], [-1.593, 8.27, 8.123], [1.58, 2.775, 8.123], [-1.592, 2.758, 8.13], [-3.193, 5.532, 8.13], [0.029, 5.546, 9.915], [-1.552, 8.201, 10.055], [1.54, 2.845, 10.056], [-1.548, 2.755, 10.085], [-3.173, 5.571, 10.086], [-3.178, 3.691, 10.683], [1.569, 0.969, 10.705], [3.215, 3.641, 10.706], [-0.05, 3.779, 10.733], [-1.54, 6.359, 10.736], [-0.928, 4.981, 12.5], [1.098, 1.444, 12.672], [3.397, 2.986, 12.672], [-3.343, 3.589, 12.728], [-3.118, 6.008, 13.888], [-1.133, 2.571, 13.889], [-0.742, 7.383, 13.901], [1.246, 3.941, 13.901], [-0.928, 4.982, 15.45], [1.064, 1.532, 15.517], [3.459, 2.906, 15.517], [-3.316, 3.601, 15.548], [1.26, 3.944, 16.909], [-0.731, 7.393, 16.909], [-1.127, 2.565, 16.909], [-3.119, 6.015, 16.909], [1.065, 1.526, 18.31], [-0.928, 4.979, 18.288], [3.455, 2.909, 18.31], [-3.319, 3.598, 18.319], [1.262, 3.945, 19.775], [-0.729, 7.394, 19.775], [-1.127, 2.566, 19.775], [-3.118, 6.015, 19.775], [-3.32, 3.598, 21.177], [1.064, 1.526, 21.176], [-0.93, 4.978, 21.176], [3.454, 2.909, 21.176], [1.26, 3.944, 22.59], [-0.73, 7.391, 22.59], [-1.127, 2.562, 22.59], [-3.12, 6.014, 22.59]]}, "structure_relaxed_in_r2scan": {"lattice_angstrom": [[4.783, 2.761, 0.0], [-6.377, 5.523, 0.0], [0.384, 0.274, 39.752]], "species": ["Pt", "Pt", "Pt", "Pt", "Nb", "Nb", "Nb", "Nb", "Pt", "Pt", "Pt", "Pt", "Ga", "Ga", "Ga", "Ga", "Ga", "N", "N", "N", "N", "N", "Ga", "Ga", "Ga", "Ga", "Ga", "N", "N", "N", "N", "N", "Ga", "Ga", "Ga", "Ga", "Ga", "N", "N", "N", "N", "N", "Ga", "Ga", "Ga", "Ga", "Ga", "N", "N", "N", "N", "N", "Ga", "Ga", "Ga", "Ga", "Ga", "N", "N", "N", "N", "N", "Ga", "Ga", "Ga", "Ga", "Ga", "N", "N", "N", "N", "N", "Ga", "Ga", "Ga", "Ga", "Ga", "N", "N", "N", "N", "N", "Ga", "Ga", "Ga", "Ga", "Ga", "N", "N", "N", "N", "N", "Ga", "Ga", "Ga", "Ga", "Ga", "N", "N", "N", "N", "N", "Nb", "Nb", "Nb", "Nb", "Pt", "Pt", "Pt", "Pt", "Pt", "Pt", "Pt", "Pt", "Nb", "Nb", "Nb", "Nb", "Pt", "Pt", "Pt", "Pt", "Pt", "Pt", "Pt", "Pt", "Nb", "Nb", "Nb", "Nb", "Pt", "Pt", "Pt", "Pt"], "cartesian_positions_angstrom": [[-3.707, 3.324, -15.743], [0.667, 1.247, -15.745], [3.055, 2.63, -15.738], [-1.336, 4.696, -15.723], [-1.116, 7.081, -14.31], [0.837, 3.701, -14.309], [-3.541, 5.767, -14.319], [-1.504, 2.242, -14.315], [-3.753, 3.299, -12.944], [0.614, 1.247, -12.925], [3.023, 2.583, -12.924], [-1.405, 4.66, -12.896], [-3.142, 5.506, -10.798], [-1.59, 2.813, -10.789], [1.622, 2.726, -10.735], [-0.017, 0.035, -10.727], [-0.014, 5.509, -10.703], [0.032, 3.66, -10.063], [-1.593, 6.474, -10.065], [3.18, 3.739, -10.055], [-4.738, 6.407, -10.052], [-3.183, 3.689, -10.034], [0.01, 3.675, -8.107], [3.188, 3.7, -8.102], [-1.594, 6.452, -8.108], [-4.767, 6.433, -8.101], [-3.183, 3.686, -8.089], [0.002, 0.008, -7.464], [1.604, 2.757, -7.463], [0.0, 5.521, -7.466], [-1.587, 2.77, -7.451], [-3.177, 5.524, -7.45], [-3.184, 5.524, -5.504], [-1.59, 2.764, -5.505], [0.0, 5.522, -5.513], [0.002, 0.002, -5.512], [1.598, 2.761, -5.512], [-4.781, 6.444, -4.866], [-3.188, 3.682, -4.866], [-1.59, 6.446, -4.866], [3.19, 3.683, -4.866], [0.004, 3.683, -4.866], [-4.783, 6.443, -2.917], [-3.188, 3.682, -2.917], [-1.594, 6.443, -2.917], [3.188, 3.682, -2.917], [0.0, 3.682, -2.917], [-3.188, 5.522, -2.277], [-1.594, 2.761, -2.277], [0.0, 5.522, -2.277], [0.0, 0.0, -2.277], [1.594, 2.761, -2.277], [-3.188, 5.522, -0.32], [-1.594, 2.761, -0.32], [0.0, 5.522, -0.32], [0.0, 0.0, -0.32], [1.594, 2.761, -0.32], [-4.783, 6.443, 0.32], [-3.188, 3.682, 0.32], [-1.594, 6.443, 0.32], [3.188, 3.682, 0.32], [0.0, 3.682, 0.32], [-4.783, 6.443, 2.277], [-3.188, 3.682, 2.277], [-1.594, 6.443, 2.277], [3.188, 3.682, 2.277], [0.0, 3.682, 2.277], [-3.188, 5.522, 2.917], [-1.594, 2.761, 2.917], [0.0, 5.522, 2.917], [0.0, 0.0, 2.917], [1.594, 2.761, 2.917], [-3.186, 5.529, 4.858], [-1.588, 2.76, 4.858], [0.007, 5.527, 4.864], [0.005, 0.007, 4.863], [1.602, 2.763, 4.863], [-4.778, 6.448, 5.524], [-3.174, 3.69, 5.503], [-1.593, 6.449, 5.503], [3.194, 3.684, 5.524], [0.005, 3.681, 5.503], [-1.597, 6.45, 7.44], [0.004, 3.677, 7.44], [-3.155, 3.702, 7.442], [3.199, 3.687, 7.473], [1.604, 0.929, 7.472], [0.024, 5.537, 8.019], [-1.579, 8.277, 8.119], [1.595, 2.779, 8.12], [-1.582, 2.761, 8.124], [-3.184, 5.534, 8.124], [0.035, 5.544, 9.921], [-1.539, 8.198, 10.062], [1.546, 2.85, 10.064], [-1.547, 2.75, 10.094], [-3.174, 5.569, 10.094], [-3.172, 3.691, 10.696], [1.574, 0.986, 10.718], [3.235, 3.63, 10.717], [-0.047, 3.782, 10.714], [-1.532, 6.353, 10.714], [-0.959, 4.963, 12.529], [1.064, 1.445, 12.694], [3.383, 2.954, 12.688], [-3.374, 3.57, 12.747], [-3.144, 5.996, 13.923], [-1.155, 2.552, 13.924], [-0.763, 7.37, 13.944], [1.22, 3.932, 13.943], [-0.95, 4.969, 15.457], [1.046, 1.523, 15.5], [3.438, 2.899, 15.5], [-3.334, 3.592, 15.525], [1.249, 3.939, 16.923], [-0.742, 7.386, 16.921], [-1.141, 2.559, 16.917], [-3.136, 6.011, 16.92], [1.052, 1.523, 18.307], [-0.942, 4.974, 18.291], [3.442, 2.904, 18.308], [-3.33, 3.595, 18.318], [1.251, 3.94, 19.775], [-0.741, 7.39, 19.775], [-1.137, 2.56, 19.774], [-3.13, 6.012, 19.773], [-3.329, 3.594, 21.18], [1.052, 1.523, 21.181], [-0.942, 4.976, 21.18], [3.444, 2.904, 21.182], [1.25, 3.945, 22.584], [-0.736, 7.388, 22.584], [-1.135, 2.559, 22.581], [-3.13, 6.014, 22.58]]}}, {"contact_face": "(013)", "contact_strains_percent": [0.1, -0.2], "area_angstrom2": 61.6, "formula": "Ga63N63Nb17Pt35", "electron_barrier_eV": 1.41, "hole_barrier_eV": 1.74, "interface_energy_J_per_m2": 2.01, "rough_electron_barrier_at_the_opposite_face_eV": 1.55, "k_mesh": [4, 4, 1], "largest_force_eV_per_angstrom": 0.082, "relaxation_settled": true, "thickest_mixed_layer_angstrom": 0.0, "contact_atoms": 52, "contact_atoms_over_3.6_angstrom_from_the_semiconductors": 36, "structure_from_the_learned_potential": {"lattice_angstrom": [[6.377, 5.523, 0.0], [-7.971, 2.761, 0.0], [1.55, -1.301, 37.406]], "species": ["Pt", "Pt", "Nb", "Pt", "Nb", "Pt", "Pt", "Pt", "Nb", "Nb", "Nb", "Pt", "Pt", "Pt", "Pt", "Pt", "Nb", "Pt", "N", "Ga", "Ga", "Ga", "Ga", "Ga", "Ga", "Ga", "N", "N", "N", "N", "N", "N", "Ga", "Ga", "Ga", "Ga", "Ga", "Ga", "Ga", "N", "N", "N", "N", "N", "N", "N", "Ga", "Ga", "Ga", "Ga", "Ga", "Ga", "Ga", "N", "N", "N", "N", "N", "N", "N", "Ga", "Ga", "Ga", "Ga", "Ga", "Ga", "Ga", "N", "N", "N", "N", "N", "N", "N", "Ga", "Ga", "Ga", "Ga", "Ga", "Ga", "Ga", "N", "N", "N", "N", "N", "N", "N", "Ga", "Ga", "Ga", "Ga", "Ga", "Ga", "Ga", "N", "N", "N", "N", "N", "N", "N", "Ga", "Ga", "Ga", "Ga", "Ga", "Ga", "Ga", "N", "N", "N", "N", "N", "N", "N", "Ga", "Ga", "Ga", "Ga", "Ga", "Ga", "Ga", "N", "N", "N", "N", "N", "N", "N", "Ga", "Ga", "Ga", "Ga", "Ga", "Ga", "Ga", "N", "N", "N", "N", "N", "N", "N", "Pt", "Pt", "Pt", "Pt", "Pt", "Nb", "Nb", "Pt", "Nb", "Nb", "Nb", "Pt", "Pt", "Pt", "Pt", "Pt", "Pt", "Pt", "Pt", "Nb", "Nb", "Nb", "Pt", "Pt", "Pt", "Pt", "Pt", "Pt", "Nb", "Nb", "Nb", "Pt", "Pt", "Pt"], "cartesian_positions_angstrom": [[2.482, 6.912, -15.522], [3.043, 4.13, -15.491], [-0.17, 7.815, -15.489], [5.169, 5.948, -15.496], [-4.402, 4.141, -15.481], [0.335, 5.057, -15.499], [0.919, 2.275, -15.478], [-1.761, 3.229, -15.463], [-2.306, 5.969, -15.438], [1.9, 5.414, -13.327], [-2.292, 1.679, -13.303], [-0.676, 6.318, -13.155], [-4.89, 2.601, -13.193], [-2.8, 4.477, -13.127], [2.425, 2.719, -13.082], [0.33, 0.835, -13.1], [-0.182, 3.548, -13.21], [4.528, 4.543, -12.978], [0.005, 3.683, -10.135], [0.004, 5.549, -10.758], [-3.206, 5.555, -10.762], [-0.004, -0.013, -10.751], [1.632, 2.719, -10.703], [-1.629, 2.797, -10.738], [3.262, 5.492, -10.713], [-4.784, 2.77, -10.71], [1.624, 6.42, -10.085], [-1.594, 6.441, -10.061], [-1.582, 0.951, -10.043], [-3.203, 3.709, -10.042], [-6.381, 3.656, -10.026], [3.193, 3.677, -10.0], [-1.599, 6.441, -8.105], [1.604, 6.43, -8.107], [-6.381, 3.669, -8.085], [-3.195, 3.688, -8.09], [-1.593, 0.927, -8.087], [3.193, 3.677, -8.066], [0.001, 3.679, -8.119], [0.002, 5.516, -7.483], [-1.592, 2.77, -7.471], [1.585, 2.757, -7.465], [-4.782, 2.748, -7.463], [6.371, 5.516, -7.456], [3.192, 5.523, -7.454], [-3.184, 5.52, -7.446], [-4.782, 2.757, -5.507], [-3.185, 5.521, -5.498], [-1.592, 2.764, -5.51], [0.001, 5.52, -5.517], [-0.001, -0.002, -5.504], [1.59, 2.761, -5.507], [3.189, 5.524, -5.502], [-6.376, 3.68, -4.874], [3.187, 3.68, -4.872], [-3.188, 3.678, -4.872], [-1.59, 6.441, -4.871], [-1.594, 0.922, -4.872], [-0.001, 3.683, -4.873], [1.591, 6.44, -4.873], [-6.377, 3.682, -2.917], [3.188, 3.682, -2.917], [-3.188, 3.682, -2.917], [-1.594, 6.443, -2.917], [-1.594, 0.92, -2.917], [0.0, 3.682, -2.917], [1.594, 6.443, -2.917], [-4.783, 2.761, -2.277], [-3.188, 5.522, -2.277], [-1.594, 2.761, -2.277], [0.0, 5.522, -2.277], [0.0, 0.0, -2.277], [1.594, 2.761, -2.277], [3.188, 5.522, -2.277], [-4.783, 2.761, -0.32], [-3.188, 5.522, -0.32], [-1.594, 2.761, -0.32], [0.0, 5.522, -0.32], [0.0, 0.0, -0.32], [1.594, 2.761, -0.32], [3.188, 5.522, -0.32], [-6.377, 3.682, 0.32], [3.188, 3.682, 0.32], [-3.188, 3.682, 0.32], [-1.594, 6.443, 0.32], [-1.594, 0.92, 0.32], [0.0, 3.682, 0.32], [1.594, 6.443, 0.32], [-6.377, 3.682, 2.277], [3.188, 3.682, 2.277], [-3.188, 3.682, 2.277], [-1.594, 6.443, 2.277], [-1.594, 0.92, 2.277], [0.0, 3.682, 2.277], [1.594, 6.443, 2.277], [-4.783, 2.761, 2.917], [-3.188, 5.522, 2.917], [-1.594, 2.761, 2.917], [0.0, 5.522, 2.917], [0.0, 0.0, 2.917], [1.594, 2.761, 2.917], [3.188, 5.522, 2.917], [-4.783, 2.765, 4.871], [-3.186, 5.523, 4.866], [-1.594, 2.764, 4.864], [-0.0, 5.527, 4.867], [0.001, 0.003, 4.864], [1.594, 2.762, 4.865], [3.19, 5.526, 4.868], [-6.382, 3.684, 5.513], [3.189, 3.681, 5.501], [-3.184, 3.682, 5.512], [-1.595, 6.449, 5.51], [-1.59, 0.926, 5.51], [-0.0, 3.682, 5.506], [1.593, 6.444, 5.505], [0.003, 3.684, 7.45], [3.198, 3.68, 7.446], [-1.581, 0.927, 7.458], [-1.605, 6.448, 7.46], [1.59, 6.451, 7.456], [-6.389, 3.68, 7.466], [-3.188, 3.687, 7.465], [3.201, 5.527, 8.063], [-4.79, 2.772, 8.076], [-0.012, 5.516, 8.085], [1.596, 2.771, 8.099], [-3.19, 5.525, 8.102], [-1.581, 2.766, 8.127], [6.364, 5.519, 8.139], [3.187, 5.526, 9.998], [1.636, 2.754, 10.041], [-0.012, 5.536, 10.031], [-4.799, 2.778, 10.04], [-1.584, 2.799, 10.072], [-3.184, 5.526, 10.073], [-1.61, 8.256, 10.115], [1.59, 6.448, 10.51], [-3.2, 3.684, 10.626], [-6.395, 3.686, 10.64], [3.212, 3.705, 10.648], [-1.596, 6.413, 10.708], [0.043, 3.683, 10.78], [-1.617, 0.958, 10.775], [1.684, 6.353, 12.578], [-6.845, 3.736, 12.671], [-3.386, 3.569, 12.707], [3.317, 3.989, 12.729], [-1.476, 5.905, 12.774], [-2.082, 1.184, 12.768], [0.567, 3.838, 12.77], [-0.157, 1.845, 14.797], [-3.26, 5.395, 14.872], [-5.372, 3.637, 14.884], [-1.107, 7.41, 14.904], [4.224, 5.331, 14.961], [-0.638, 4.611, 15.008], [2.066, 3.56, 15.049], [-2.752, 2.67, 15.104], [1.463, 6.444, 15.124], [-1.741, 5.854, 17.236], [-5.995, 2.173, 17.278], [-3.855, 4.004, 17.27], [-3.342, 1.232, 17.341], [-1.206, 3.109, 17.296], [0.899, 4.912, 17.319], [1.422, 2.164, 17.297], [3.567, 4.006, 17.364], [-0.701, 0.36, 17.272], [0.359, 3.405, 19.587], [2.482, 5.248, 19.597], [-1.752, 1.575, 19.583], [-2.816, 7.103, 19.58], [-7.078, 3.412, 19.611], [-4.963, 5.249, 19.608], [-4.431, 2.511, 19.635], [-2.308, 4.355, 19.63], [-0.186, 6.184, 19.63]]}, "structure_relaxed_in_r2scan": {"lattice_angstrom": [[6.377, 5.523, 0.0], [-7.971, 2.761, 0.0], [1.693, -1.355, 37.398]], "species": ["Pt", "Pt", "Nb", "Pt", "Nb", "Pt", "Pt", "Pt", "Nb", "Nb", "Nb", "Pt", "Pt", "Pt", "Pt", "Pt", "Nb", "Pt", "N", "Ga", "Ga", "Ga", "Ga", "Ga", "Ga", "Ga", "N", "N", "N", "N", "N", "N", "Ga", "Ga", "Ga", "Ga", "Ga", "Ga", "Ga", "N", "N", "N", "N", "N", "N", "N", "Ga", "Ga", "Ga", "Ga", "Ga", "Ga", "Ga", "N", "N", "N", "N", "N", "N", "N", "Ga", "Ga", "Ga", "Ga", "Ga", "Ga", "Ga", "N", "N", "N", "N", "N", "N", "N", "Ga", "Ga", "Ga", "Ga", "Ga", "Ga", "Ga", "N", "N", "N", "N", "N", "N", "N", "Ga", "Ga", "Ga", "Ga", "Ga", "Ga", "Ga", "N", "N", "N", "N", "N", "N", "N", "Ga", "Ga", "Ga", "Ga", "Ga", "Ga", "Ga", "N", "N", "N", "N", "N", "N", "N", "Ga", "Ga", "Ga", "Ga", "Ga", "Ga", "Ga", "N", "N", "N", "N", "N", "N", "N", "Ga", "Ga", "Ga", "Ga", "Ga", "Ga", "Ga", "N", "N", "N", "N", "N", "N", "N", "Pt", "Pt", "Pt", "Pt", "Pt", "Nb", "Nb", "Pt", "Nb", "Nb", "Nb", "Pt", "Pt", "Pt", "Pt", "Pt", "Pt", "Pt", "Pt", "Nb", "Nb", "Nb", "Pt", "Pt", "Pt", "Pt", "Pt", "Pt", "Nb", "Nb", "Nb", "Pt", "Pt", "Pt"], "cartesian_positions_angstrom": [[2.415, 6.886, -15.525], [2.976, 4.118, -15.493], [-0.236, 7.804, -15.508], [5.079, 5.941, -15.494], [-4.46, 4.125, -15.521], [0.274, 5.038, -15.507], [0.857, 2.239, -15.474], [-1.83, 3.224, -15.472], [-2.372, 5.962, -15.444], [1.851, 5.416, -13.342], [-2.348, 1.684, -13.324], [-0.708, 6.275, -13.178], [-4.936, 2.61, -13.221], [-2.858, 4.486, -13.151], [2.334, 2.658, -13.116], [0.244, 0.765, -13.135], [-0.214, 3.527, -13.247], [4.436, 4.5, -12.988], [0.02, 3.696, -10.136], [-0.005, 5.572, -10.763], [-3.183, 5.551, -10.774], [0.012, 0.021, -10.737], [1.654, 2.744, -10.704], [-1.614, 2.796, -10.736], [3.269, 5.478, -10.728], [-4.767, 2.769, -10.736], [1.633, 6.42, -10.091], [-1.595, 6.467, -10.051], [-1.576, 0.949, -10.042], [-3.191, 3.707, -10.038], [-6.358, 3.673, -10.031], [3.219, 3.671, -9.996], [-1.592, 6.451, -8.102], [1.614, 6.433, -8.119], [-6.367, 3.676, -8.091], [-3.185, 3.694, -8.096], [-1.586, 0.932, -8.09], [3.209, 3.679, -8.069], [0.01, 3.685, -8.127], [0.011, 5.522, -7.483], [-1.58, 2.775, -7.47], [1.595, 2.764, -7.465], [-4.771, 2.751, -7.463], [6.382, 5.526, -7.454], [3.201, 5.527, -7.453], [-3.171, 5.524, -7.438], [-4.776, 2.758, -5.509], [-3.179, 5.523, -5.496], [-1.586, 2.767, -5.512], [0.007, 5.522, -5.519], [0.005, 0.001, -5.504], [1.595, 2.764, -5.509], [3.194, 5.526, -5.503], [-6.37, 3.684, -4.872], [3.192, 3.683, -4.87], [-3.183, 3.679, -4.869], [-1.583, 6.444, -4.869], [-1.588, 0.926, -4.87], [0.004, 3.686, -4.871], [1.597, 6.442, -4.87], [-6.377, 3.682, -2.917], [3.188, 3.682, -2.917], [-3.188, 3.682, -2.917], [-1.594, 6.443, -2.917], [-1.594, 0.92, -2.917], [0.0, 3.682, -2.917], [1.594, 6.443, -2.917], [-4.783, 2.761, -2.277], [-3.188, 5.522, -2.277], [-1.594, 2.761, -2.277], [0.0, 5.522, -2.277], [0.0, 0.0, -2.277], [1.594, 2.761, -2.277], [3.188, 5.522, -2.277], [-4.783, 2.761, -0.32], [-3.188, 5.522, -0.32], [-1.594, 2.761, -0.32], [0.0, 5.522, -0.32], [0.0, 0.0, -0.32], [1.594, 2.761, -0.32], [3.188, 5.522, -0.32], [-6.377, 3.682, 0.32], [3.188, 3.682, 0.32], [-3.188, 3.682, 0.32], [-1.594, 6.443, 0.32], [-1.594, 0.92, 0.32], [0.0, 3.682, 0.32], [1.594, 6.443, 0.32], [-6.377, 3.682, 2.277], [3.188, 3.682, 2.277], [-3.188, 3.682, 2.277], [-1.594, 6.443, 2.277], [-1.594, 0.92, 2.277], [0.0, 3.682, 2.277], [1.594, 6.443, 2.277], [-4.783, 2.761, 2.917], [-3.188, 5.522, 2.917], [-1.594, 2.761, 2.917], [0.0, 5.522, 2.917], [0.0, 0.0, 2.917], [1.594, 2.761, 2.917], [3.188, 5.522, 2.917], [-4.788, 2.769, 4.877], [-3.192, 5.527, 4.869], [-1.597, 2.766, 4.865], [-0.007, 5.528, 4.871], [-0.006, 0.007, 4.866], [1.588, 2.764, 4.866], [3.185, 5.527, 4.871], [-6.391, 3.69, 5.513], [3.181, 3.683, 5.503], [-3.185, 3.687, 5.508], [-1.601, 6.455, 5.509], [-1.596, 0.931, 5.511], [-0.004, 3.684, 5.508], [1.588, 6.446, 5.5], [-0.002, 3.682, 7.456], [3.181, 3.683, 7.454], [-1.589, 0.936, 7.462], [-1.619, 6.459, 7.462], [1.583, 6.455, 7.451], [-6.403, 3.694, 7.471], [-3.19, 3.695, 7.464], [3.195, 5.534, 8.061], [-4.797, 2.781, 8.042], [-0.023, 5.52, 8.068], [1.586, 2.776, 8.125], [-3.202, 5.533, 8.098], [-1.587, 2.772, 8.137], [6.351, 5.529, 8.146], [3.164, 5.531, 9.997], [1.626, 2.73, 10.095], [-0.03, 5.554, 10.009], [-4.822, 2.799, 9.996], [-1.596, 2.825, 10.098], [-3.209, 5.543, 10.071], [-1.618, 8.282, 10.135], [1.574, 6.47, 10.467], [-3.23, 3.699, 10.615], [-6.399, 3.668, 10.669], [3.192, 3.727, 10.674], [-1.616, 6.42, 10.695], [0.044, 3.695, 10.825], [-1.64, 0.984, 10.826], [1.534, 6.512, 12.552], [-6.527, 3.219, 12.814], [-3.421, 3.627, 12.702], [3.313, 4.074, 12.753], [-1.474, 5.892, 12.756], [-2.252, 1.197, 12.763], [0.559, 4.087, 12.767], [-0.142, 1.853, 14.527], [-3.264, 5.419, 14.896], [-5.326, 3.616, 14.993], [-1.112, 7.368, 14.959], [4.264, 5.367, 14.966], [-0.662, 4.546, 15.013], [2.015, 3.509, 15.02], [-2.718, 2.632, 15.085], [1.474, 6.402, 15.117], [-1.696, 5.8, 17.262], [-5.952, 2.127, 17.311], [-3.796, 3.972, 17.279], [-3.285, 1.19, 17.341], [-1.14, 3.024, 17.3], [0.929, 4.856, 17.319], [1.476, 2.101, 17.298], [3.582, 3.964, 17.296], [-0.651, 0.293, 17.264], [0.415, 3.344, 19.59], [2.527, 5.182, 19.575], [-1.693, 1.506, 19.581], [-2.786, 7.041, 19.567], [-7.026, 3.344, 19.623], [-4.908, 5.191, 19.609], [-4.373, 2.453, 19.62], [-2.234, 4.288, 19.616], [-0.143, 6.114, 19.621]]}}], "notes_on_the_results": {"notes": ["the search could add or remove atoms at the chemical potentials given, as if from a reservoir, and the interface energy includes what that gained; had the two crystals been their only source, with pure elements left over, the same cells would give 2.07 J/m², or less if those elements reacted in turn"]}, "run_times": ["structure search with the learned potential PET-MAD, 5 runs (134 to 180 atoms): 610 to 1,023 s each on 16 vCPUs (AMD EPYC, Intel Xeon).", "r²SCAN relaxation in our DFT code, 3 runs (134 to 180 atoms): 432 to 580 s each on 16 vCPUs (Intel Xeon).", "r²SCAN single point in our DFT code (180 atoms): 2,601 s on 16 vCPUs (Intel Xeon).", "r²SCAN single point in our DFT code, 2 runs (134 to 178 atoms): 387 to 482 s each on 16 vCPUs (Intel Xeon)."]}